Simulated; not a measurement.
{"formula": "Cu2Se", "space_group": "C2/m", "property": "orbital make-up of the electronic states", "method": {"name": "r²SCAN+rVV10, with Löwdin's projections of the states", "program": "our DFT code", "known_error": "In our tests on 61 crystals, our DFT code and VASP agreed within 0.05 eV on a centre and 1 point on a share nine times in ten, but another choice of orbitals often changes a share by 10 to 60% of itself, and typically moves a centre by 0.1 eV, or by 0.3 for an early metal's d and 0.7 for a metal's p."}, "notes": ["Our DFT code projects the states on free atoms' orbitals, made orthogonal by Löwdin's method, and our own script averages over energy, so counts and shares are approximate.", "A shell's centre is the mean energy of the middle 80% of its filled states, over all its element's atoms, and its marks are the means around their 10% and 90% points. Its count includes its share of the bonds, so a formally empty shell has one too.", "Energies are from the Fermi level, and states are counted down to −12 eV, or −17 for Se 4p. A shell may have gaps between its marks, so its centre is a mean and needn't be a level. Weight in a distant band can pull a mark far out, and the centre too.", "Densities of states are of both spins, and are converged to about 5%, except beside narrow peaks and in dips. Those at the Fermi level are averaged over about 0.1 eV, so beside a steep edge they take in its tail.", "The rest of the states lies in shells that aren't named, such as most elements' outer s, or in no orbital, as between the atoms. Most metals' empty p shells aren't projected on, so their neighbours' counts and shares take in part of that weight.", "These states are calculated without spin–orbit coupling, which would split Se 4p.", "The remaining notes are on the crystal's structure and ground state.", "r²SCAN+rVV10 puts Cu's and Ag's filled d levels too high, so such a compound's gap is typically 0.6 to 1.1 eV too narrow, and can close."], "values": {"filled_shells": {"Cu 3d": {"electrons_per_atom": 9.8, "centre_eV": -2.97, "lower_mark_eV": -4.6, "upper_mark_eV": -1.7}, "Se 4p": {"electrons_per_atom": 4.7, "centre_eV": -4.06, "lower_mark_eV": -6.6, "upper_mark_eV": -1.0}}, "states_at_the_fermi_level_per_eV_per_atom": 0.14, "mean_states_per_eV_per_atom_in_ranges_from_the_fermi_level": {"−1.5 to 0 eV": 0.59, "−0.3 to 0 eV": 0.17, "0 to 0.3 eV": 0.12, "0 to 1.5 eV": 0.22}, "shares_at_the_fermi_level_percent": {"Se 4p": 50, "Cu 3d": 27, "the rest": 22}, "states_at_the_fermi_level_per_eV_per_atom_of_its_element": {"Cu 3d": 0.056, "Se 4p": 0.21}}, "structure": {"cell": {"a": 7.514, "b": 3.819, "c": 6.861, "beta": 98.56}, "sites": [["Cu", "4i", 0.0103, 0, 0.3059], ["Cu", "4i", 0.3375, 0, 0.4365], ["Se", "4i", 0.3111, 0, 0.7914]], "relaxed_in": "r²SCAN+rVV10", "starting_structure": "a calculated one from the Alexandria database"}, "ground_state": {"method": "r²SCAN+rVV10", "program": "our DFT code", "energy_above_hull_meV_per_atom": 52, "magnetic_order": "none"}, "notes_on_the_results": {"notes": ["Within 1.5 eV of the Fermi level the density of states, per eV and atom and averaged over about 0.1 eV, is highest (1.25) at −1.40 eV. Within 1.5 eV of the Fermi level it is lowest (0.11) at +0.25 eV."]}, "run_times": {"this_property": ["Our DFT code, r²SCAN+rVV10 single point with density of states (6 atoms, 726 k-points, 3,610-point k-mesh for the density of states): 27 s on 16 vCPUs (AMD EPYC)."]}}